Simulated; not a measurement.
{"formula": "In2TeSe4", "space_group": "I4/m", "property": "point defect", "of": {"defect": "As on Se's site"}, "method": {"name": "HSE06 supercell at one k-point, with the atoms held where r²SCAN+rVV10 left them after a search in PBEsol, and corrected for its size", "program": "VASP 6.6.1, with our DFT code for the band gap and the permittivities, and pydefect 0.10.1 for the correction", "known_error": "Only two deep acceptors' levels were checked, which were 0.06 and 0.13 eV deeper than measured; it binds localised holes less deeply than our study in r²SCAN, by up to 2 eV in the widest gaps."}, "notes": ["Charges from +1 to −1 were calculated, in a supercell of 56 atoms whose images lie 12.8 Å apart. There, at one mean-value k-point, away from Γ, VASP relaxed nine defect structures with PBEsol, and then, with r²SCAN+rVV10, the best at each charge that the defect held. A relaxation stops, often at its first step in the second functional, once it is predicted to gain under 4 meV more in the first or 8 meV in the second, and that gain is counted. One that runs out of steps may have up to 50 meV left. The size correction (after Kumagai and Oba) uses a static permittivity of 10 to 23 by axis.", "VASP then ran HSE06 on four of the defect's structures and on the perfect cell, with the atoms held. Those are the states that were stable in r²SCAN or might become so, and the hybrid hasn't tested any other charge. The valence-band top is the perfect cell's highest level, moved by r²SCAN's step from its k-point to the true top, and the gap of 2.1 eV is HSE06's by our DFT code. These values leave out spin–orbit coupling, which hardly changes the ground state's gap.", "Only the nearest neighbours are listed, so longer bonds may be left out.", "The remaining notes are on the crystal's structure and ground state.", "The gap in r²SCAN+rVV10 is typically 20 to 30% too narrow, by our tests."], "structure": {"cell": {"a": 7.566, "c": 6.965}, "sites": [["In", "4d", 0, 0.5, 0.25], ["Te", "2a", 0, 0, 0], ["Se", "8h", 0.1891, 0.3236, 0]], "relaxed_in": "r²SCAN+rVV10", "starting_structure": "a calculated one from the Alexandria database"}, "values": {"host_band_gap_eV": 2.05, "stable_charges": [1, 0, -1], "transition_levels": [{"charges": "+1/0", "above_valence_band_eV": 0.38, "below_conduction_band_eV": 1.67}, {"charges": "0/-1", "above_valence_band_eV": 0.66, "below_conduction_band_eV": 1.39}]}, "ground_state": {"method": "r²SCAN+rVV10", "program": "our DFT code", "energy_above_hull_meV_per_atom": 0, "magnetic_order": "none"}, "notes_on_the_results": {"notes": ["As the Fermi level rises through the gap, the defect's charge goes from +1 to 0, then −1. (+1/0) lies 0.38 eV above the valence-band top and 1.67 eV below the conduction-band bottom. (0/−1) lies 0.66 eV above the valence-band top and 1.39 eV below the conduction-band bottom.", "Counting from the valence-band top, the study from r²SCAN+rVV10's energies, in the same gap, has (+1/0) unsettled at 0.37 eV; (0/−1) at 0.69 eV. That study's energy at a charge of 0 isn't plain r²SCAN's, whose self-interaction tends to spread a carrier. The trapped hole's energy is taken from its orbital, as calculated in the same structure without that carrier.", "At a charge of −1, it has 2 In at 2.61 Å and 1 Te at 2.67 Å, where Se had 2 In at 2.62 Å and 1 Te at 2.84 Å. At a charge of 0, with one unpaired electron and 63% of the atoms' spin on one Te and one Se, it has 2 In at 2.64 Å and 1 Te at 2.64 Å, where Se had 2 In at 2.62 Å and 1 Te at 2.84 Å. At a charge of +1, it has 1 Te at 2.63 Å and 2 In at 2.68 Å, where Se had 2 In at 2.62 Å and 1 Te at 2.84 Å.", "With self-interaction taken out, the study in r²SCAN traps a hole 0.69 eV from the valence-band top, at a charge of 0. Methods can differ by half an eV or more on such a carrier, even on one structure."]}, "run_times": {"this_property": ["Our DFT code, r²SCAN single point, 2 runs (7 atoms): 5 s (45 k-points) and 33 s (192 k-points) on 4 vCPUs (Intel Xeon Platinum 8488C).", "Our DFT code, r²SCAN single point with band energies, 5 runs (7 atoms): from 5 s (45 k-points, bands at 43 k-points) to 15 s (45 k-points, bands at 57 k-points) on 4 vCPUs, summing to 53 s.", "Our DFT code, HSE06 single point with band energies (7 atoms, 45 k-points, bands at 7 k-points): 72 s on 16 vCPUs (Intel Xeon).", "Our DFT code, r²SCAN DFPT Γ-point phonons, permittivity and Born charges with their ground state (7 atoms, 72 k-points, 6×6×6 k-mesh for the density and further k-points of its own for the field's response): 3.3 min on 4 vCPUs (Intel Xeon Platinum 8375C).", "pydefect, finite-size charge corrections, 14 runs: 2 to 3 s each on 4 vCPUs, summing to 30 s.", "Its runs, timed or not, include those on the perfect crystal, and the semilocal search for the defect's structures."]}}